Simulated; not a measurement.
{"material": "amorphous Ti₀.₈Ba₀.₂O₁.₈ on GaN", "family": "amorphous insulators on GaN and silicon carbide", "design": {"channel": "GaN", "host": "Ti", "guest": "Ba", "share": 0.2, "nitrogen": 0}, "what": "one cell of amorphous Ti₀.₈Ba₀.₂O₁.₈", "formula": "Ba7Ti28O63", "method": "Quenched from the melt with the learned potential PET-MAD, which also gave the vibrations, and relaxed with its cell in r²SCAN (our DFT code). The gap with vibrations is from one snapshot, so its difference from the gap at rest is noisy. A gap is at Γ. It passes over one filled level for every 20 anions, and up to as many empty ones that are spread over fewer than ten atoms. The number of empty levels that are passed over is 2 in r²SCAN, 2 in HSE06, and in dielectric-dependent PBE0 2 at rest and 0 in the snapshot. So those four gaps may not all end on the same level. With no empty level passed over in each, and the same filled ones, the gaps would be 3.58, 4.77, 5.68 and 5.45 eV. Our DFT code is version 0.2.0, and VASP is version 6.6.1, in our patched build r10. PET-MAD gives forces in two ways, as the gradient of its energy and by a quicker direct prediction, which needn't agree with it. This cell was quenched with the gradient, and the glasses in the method's own check against measurements with the direct forces. The optical permittivity is from r²SCAN in VASP.", "check_against_measurements": {"summary": "Barriers for holes were compared with 18 photoemission values from three groups, mostly of simple oxides on GaN. A change of insulator within one group's values was 0.63 eV off, against 1.03 eV for predicting no change, but among the metal oxides alone it was hardly better than predicting no change. Barriers for electrons failed the same check (1.6 eV off, no better than no change), and oxynitrides, the interface's own dipole and the other properties are unchecked.", "properties": {"barrier for holes": {"bar": "missed, with an error in a change of 0.63 eV, where 0.5 was allowed and predicting no change gives 1.03", "least_change_taken_as_resolved": "0.65 eV"}}, "failed": {"barrier for electrons": "an error in a change of 1.63 eV, against a bar of 0.50 and 1.60 for predicting no change"}}, "known_limit": "Against 12 measured cases on GaN and SiC, ten of this method's conduction edges were within about 0.8 eV, as often high as low. MgO's was about 3 eV too low, and that of an oxide of Al and Ti 1.5 eV too high. So a change in the barrier for electrons between insulators was no better than predicting none.", "caveats": ["By our own rule, a cell is partly crystallised if its cations' strongest Bragg peak is over half a perfect crystal's. Glassy ones have 0.15 to 0.4 of it, and some lie between.", "The hybrid's gaps of these glasses can miss those of real films by about 2 eV either way. Silica's is 9.9 eV against a measured 8.9 (Afanas'ev and Stesmans, 2000), and MgO's barriers on GaN are 2.3 eV for holes and 0.1 for electrons, against a measured 1.2 and 2.8 (Supardan and colleagues, 2019)."], "quench_ps": 14.1, "partly_crystallised": false, "density_g_cm3": 3.514, "optical_permittivity_zz": 3.778, "gap_ev": {"r2scan": 3.775, "hse06": 4.986, "dielectric_dependent_pbe0": 5.899, "dielectric_dependent_pbe0_with_vibrations": 5.45}, "cations": {"Ba": {"anions_around": 6.857, "median_bond_angstrom": 2.777}, "Ti": {"anions_around": 4.893, "median_bond_angstrom": 1.889}}, "largest_force_left_ev_angstrom": 0.021, "structure_from_learned_potential": {"lattice_angstrom": [[11.631, 0.0, 0.0], [0.0, 11.631, 0.0], [0.0, 0.0, 11.631]], "sites_fractional": [["Ba", 0.6611, 0.7643, 0.7225], ["O", 0.2112, 0.3698, 0.9623], ["O", 0.7252, 0.4252, 0.0168], ["O", 0.3285, 0.3272, 0.5749], ["Ti", 0.6282, 0.211, 0.3342], ["Ti", 0.3444, 0.7346, 0.2691], ["Ti", 0.6632, 0.418, 0.5281], ["Ti", 0.8468, 0.9583, 0.9424], ["O", 0.9874, 0.2705, 0.7428], ["O", 0.7916, 0.1299, 0.6647], ["O", 0.6609, 0.2615, 0.4968], ["Ti", 0.9472, 0.7709, 0.5357], ["O", 0.6949, 0.0754, 0.4138], ["O", 0.8961, 0.6395, 0.4901], ["O", 0.6353, 0.9532, 0.5815], ["Ti", 0.0763, 0.7354, 0.2689], ["Ti", 0.0012, 0.744, 0.7926], ["O", 0.199, 0.0311, 0.8828], ["Ba", 0.5933, 0.3328, 0.848], ["Ti", 0.1571, 0.4907, 0.3291], ["O", 0.3002, 0.0686, 0.6668], ["O", 0.5082, 0.4681, 0.5111], ["O", 0.0782, 0.8047, 0.4326], ["O", 0.4419, 0.7977, 0.1697], ["Ti", 0.9351, 0.1347, 0.7388], ["Ba", 0.946, 0.4716, 0.6584], ["O", 0.077, 0.6873, 0.6447], ["O", 0.8579, 0.468, 0.2177], ["Ti", 0.4312, 0.6345, 0.8988], ["Ba", 0.0398, 0.5106, 0.0434], ["Ba", 0.3896, 0.4416, 0.1418], ["O", 0.3507, 0.7796, 0.4242], ["O", 0.4891, 0.7968, 0.9089], ["O", 0.6087, 0.6059, 0.8989], ["Ti", 0.5957, 0.7157, 0.2376], ["Ti", 0.3539, 0.1211, 0.3307], ["O", 0.6998, 0.9165, 0.8986], ["Ti", 0.8463, 0.5674, 0.3439], ["O", 0.3629, 0.2586, 0.7874], ["O", 0.1518, 0.8207, 0.8013], ["Ti", 0.6624, 0.1148, 0.5849], ["O", 0.8415, 0.6488, 0.0503], ["O", 0.8582, 0.9389, 0.0921], ["O", 0.9319, 0.3002, 0.0671], ["O", 0.1476, 0.3975, 0.2176], ["Ti", 0.4117, 0.3404, 0.4262], ["Ti", 0.3896, 0.1866, 0.6462], ["O", 0.2127, 0.8396, 0.2663], ["O", 0.8377, 0.8668, 0.4737], ["O", 0.9865, 0.6058, 0.8432], ["O", 0.7868, 0.4591, 0.4409], ["O", 0.3386, 0.6889, 0.7838], ["Ti", 0.2373, 0.4605, 0.5684], ["O", 0.2383, 0.8643, 0.603], ["Ti", 0.4589, 0.1249, 0.109], ["Ti", 0.183, 0.9826, 0.7413], ["O", 0.2998, 0.6124, 0.574], ["O", 0.2259, 0.6227, 0.2506], ["O", 0.3144, 0.0934, 0.1653], ["O", 0.9371, 0.8329, 0.9197], ["O", 0.4374, 0.1762, 0.4695], ["O", 0.611, 0.8443, 0.3333], ["O", 0.3434, 0.6346, 0.0187], ["O", 0.5094, 0.0049, 0.0255], ["O", 0.1943, 0.4541, 0.7204], ["Ti", 0.2256, 0.8766, 0.4372], ["O", 0.7217, 0.6473, 0.3069], ["Ti", 0.5839, 0.8709, 0.0001], ["Ba", 0.2647, 0.8543, 0.0121], ["O", 0.73, 0.2408, 0.2259], ["Ti", 0.4431, 0.6205, 0.483], ["O", 0.3133, 0.2667, 0.3174], ["Ti", 0.6892, 0.5833, 0.0301], ["O", 0.5126, 0.1165, 0.2622], ["O", 0.7077, 0.4339, 0.6689], ["O", 0.6627, 0.7739, 0.0988], ["Ti", 0.6957, 0.9193, 0.4381], ["O", 0.0462, 0.0309, 0.6873], ["O", 0.9228, 0.775, 0.2542], ["Ti", 0.8078, 0.3493, 0.1328], ["O", 0.468, 0.6332, 0.3201], ["O", 0.2545, 0.0251, 0.4064], ["O", 0.5813, 0.5734, 0.1372], ["O", 0.1072, 0.4489, 0.4878], ["O", 0.9105, 0.0915, 0.8912], ["O", 0.5449, 0.6937, 0.5542], ["O", 0.5463, 0.1647, 0.6801], ["Ba", 0.1149, 0.1841, 0.0324], ["O", 0.8857, 0.783, 0.6887], ["O", 0.0227, 0.5871, 0.3103], ["Ti", 0.2886, 0.3886, 0.8335], ["O", 0.4797, 0.2574, 0.0433], ["O", 0.3111, 0.4694, 0.4032], ["Ti", 0.9094, 0.7807, 0.0972], ["O", 0.5355, 0.3414, 0.3248], ["O", 0.0669, 0.7451, 0.1027], ["Ti", 0.2284, 0.7261, 0.677], ["O", 0.4175, 0.4726, 0.8667]]}, "structure_after_r2scan": {"lattice_angstrom": [[11.033, -0.093, -0.03], [-0.093, 12.042, 0.183], [-0.03, 0.183, 11.775]], "sites_fractional": [["Ba", 0.641, 0.7835, 0.7377], ["O", 0.202, 0.3671, 0.9559], ["O", 0.7052, 0.4184, 0.0296], ["O", 0.3283, 0.3332, 0.5699], ["Ti", 0.6265, 0.2022, 0.3324], ["Ti", 0.357, 0.7633, 0.2798], ["Ti", 0.6806, 0.3943, 0.535], ["Ti", 0.8482, 0.9545, 0.9371], ["O", 0.0071, 0.256, 0.7331], ["O", 0.7912, 0.123, 0.6565], ["O", 0.6642, 0.2492, 0.4896], ["Ti", 0.9445, 0.7622, 0.5368], ["O", 0.6884, 0.068, 0.4127], ["O", 0.8901, 0.6375, 0.4883], ["O", 0.6251, 0.9515, 0.5831], ["Ti", 0.0747, 0.7467, 0.2694], ["Ti", 0.9978, 0.7381, 0.7897], ["O", 0.1924, 0.0172, 0.8775], ["Ba", 0.5939, 0.3107, 0.8522], ["Ti", 0.1689, 0.5138, 0.33], ["O", 0.2894, 0.0738, 0.6632], ["O", 0.5292, 0.4597, 0.5088], ["O", 0.0803, 0.8013, 0.4323], ["O", 0.4555, 0.8039, 0.1637], ["Ti", 0.9406, 0.1275, 0.7301], ["Ba", 0.9541, 0.4682, 0.6661], ["O", 0.0812, 0.6873, 0.6411], ["O", 0.8571, 0.4543, 0.2278], ["Ti", 0.429, 0.6297, 0.8997], ["Ba", 0.0463, 0.5219, 0.0451], ["Ba", 0.3944, 0.4335, 0.1295], ["O", 0.3708, 0.8362, 0.4137], ["O", 0.485, 0.787, 0.9321], ["O", 0.6133, 0.6084, 0.8957], ["Ti", 0.6128, 0.7154, 0.2412], ["Ti", 0.3319, 0.1328, 0.3302], ["O", 0.6858, 0.927, 0.9197], ["Ti", 0.8552, 0.551, 0.3521], ["O", 0.3579, 0.2634, 0.7825], ["O", 0.1614, 0.8105, 0.7964], ["Ti", 0.6549, 0.1069, 0.5793], ["O", 0.8374, 0.6423, 0.0558], ["O", 0.8841, 0.9415, 0.083], ["O", 0.9314, 0.3109, 0.0614], ["O", 0.1683, 0.4332, 0.2145], ["Ti", 0.4107, 0.3385, 0.4212], ["Ti", 0.38, 0.1924, 0.6436], ["O", 0.2099, 0.8547, 0.2623], ["O", 0.843, 0.872, 0.4804], ["O", 0.9873, 0.6038, 0.843], ["O", 0.8146, 0.441, 0.458], ["O", 0.3652, 0.6874, 0.7682], ["Ti", 0.2472, 0.4706, 0.5642], ["O", 0.2454, 0.8661, 0.5987], ["Ti", 0.4411, 0.1186, 0.1112], ["Ti", 0.1827, 0.9718, 0.7382], ["O", 0.315, 0.62, 0.5621], ["O", 0.2341, 0.6506, 0.2709], ["O", 0.288, 0.1094, 0.1691], ["O", 0.922, 0.8262, 0.9029], ["O", 0.4266, 0.1791, 0.4666], ["O", 0.6247, 0.8356, 0.3371], ["O", 0.3152, 0.6248, 0.0019], ["O", 0.4773, 0.9953, 0.0333], ["O", 0.2024, 0.4643, 0.7149], ["Ti", 0.222, 0.8933, 0.4341], ["O", 0.7234, 0.6262, 0.3114], ["Ti", 0.5691, 0.8693, 0.0261], ["Ba", 0.2539, 0.8466, 0.0107], ["O", 0.7341, 0.2269, 0.2243], ["Ti", 0.4707, 0.6067, 0.4861], ["O", 0.2994, 0.2774, 0.3192], ["Ti", 0.6891, 0.573, 0.0274], ["O", 0.497, 0.1164, 0.2632], ["O", 0.7196, 0.3968, 0.677], ["O", 0.6896, 0.7962, 0.1167], ["Ti", 0.694, 0.9165, 0.4441], ["O", 0.037, 0.0114, 0.684], ["O", 0.9111, 0.784, 0.2587], ["Ti", 0.8054, 0.3459, 0.1382], ["O", 0.4735, 0.6548, 0.332], ["O", 0.2235, 0.041, 0.4052], ["O", 0.5742, 0.5942, 0.1301], ["O", 0.11, 0.4664, 0.4859], ["O", 0.9083, 0.0886, 0.8814], ["O", 0.5706, 0.6862, 0.5565], ["O", 0.5401, 0.1619, 0.6763], ["Ba", 0.0997, 0.1776, 0.0084], ["O", 0.8755, 0.7646, 0.6844], ["O", 0.0199, 0.596, 0.3058], ["Ti", 0.2875, 0.3903, 0.8322], ["O", 0.4721, 0.2448, 0.0411], ["O", 0.3255, 0.4765, 0.4026], ["Ti", 0.8882, 0.7831, 0.1081], ["O", 0.5388, 0.3348, 0.3196], ["O", 0.0571, 0.749, 0.1082], ["Ti", 0.2392, 0.7295, 0.6691], ["O", 0.4224, 0.4675, 0.8774]]}, "run_times": ["r²SCAN and HSE06 on the channel's crystal in our DFT code (4 atoms): 11 s on 16 vCPUs (Intel Xeon).", "melt and quench of the insulator on the channel with PET-MAD, 10 runs (289 atoms): 745 to 2,217 s each on 16 vCPUs (AMD EPYC, Intel Xeon).", "r²SCAN relaxation of the stack in our DFT code, 10 runs (379 atoms): 471 to 1,445 s each on 16 vCPUs (AMD EPYC).", "melt, quench and vibrations of the glass with PET-MAD, on its energy's gradient, 6 runs (98 atoms): 2,930 to 3,480 s each on 4 vCPUs (AMD EPYC).", "r²SCAN relaxation of the glass in our DFT code, 6 runs (98 atoms): 187 to 525 s each on 16 vCPUs (AMD EPYC).", "levels of the glass in our DFT code, once with HSE06 and twice with dielectric-dependent PBE0, 6 runs (98 atoms): 296 to 699 s each on 16 vCPUs (AMD EPYC, Intel Xeon)."]}